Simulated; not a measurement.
{"formula": "CaAg8Ga4", "space_group": "I4/mmm", "property": "optical response and colour of a metal", "method": {"name": "r²SCAN", "program": "dft", "known_error": "In our tests on 21 metals, its reflectance near 633 nm missed the measured one by 4 percentage points in the median, but by 19 to 28 in copper, TiN and AuAl₂, and in an earlier test by 38 in VN."}, "notes": ["The spectrum is that of independent particles, without local fields or spin–orbit coupling. The free electrons' damping isn't calculated, but taken as 0.1 eV. The transitions between bands are smeared by 0.1 eV, and their lifetimes, which would smooth peaks and dips, are left out.", "A reflectance is a flat surface's at normal incidence, and the colour is that of its mirror reflection in daylight. They and ε are means over polarisations. The film is free-standing and has that mean ε, and the sunlight is AM1.5G. The sphere is far smaller than the wavelength, and a value for a range is a mean over photon energy.", "r²SCAN puts the filled d bands of Ag too high, so any transitions from them begin too low, in a true metal by some tenths of an eV.", "The lowest plasmon is taken as the first energy at which ε₁ rises through zero with an ε₂ under 2, or under 5 if that zero is sharp. The strongest peak of energy loss can lie far higher. Over 8 eV ε₁ often grazes zero, so the plasmon can be many eV wide, and another zero could have counted. Its energy hasn't been tested against measurement."], "structure": {"cell": {"a": 9.356, "c": 5.296}, "sites": [["Ca", "2a", 0, 0, 0], ["Ag", "8i", 0.3485, 0, 0], ["Ag", "8j", 0.2824, 0.5, 0], ["Ga", "8f", 0.25, 0.25, 0.25]], "relaxed_in": "r²SCAN", "starting_structure": "a calculated one from the Alexandria database"}, "values": {"unscreened_plasma_energy_of_free_electrons_eV": 5.37, "least_unscreened_plasma_energy_over_polarisations_eV": 4.89, "polarisation_of_plasmon_and_onset": "along c", "lowest_plasmon_eV": 8.49, "interband_onset_eV": null, "reflectance_percent": {"450 nm": 70, "550 nm": 74, "633 nm": 74, "650 nm": 73}, "permittivity_at_633_nm": {"ε1": -18, "ε2": 23}, "interband_ε2": {"0.5 eV": 108, "0.75 eV": 54, "1 eV": 41, "1.25 eV": 37, "1.5 eV": 29, "2 eV": 21, "3 eV": 7.2, "5 eV": 4.4}, "plasmonic_quality_−ε1/ε2_at_633_nm": 0.8, "colour_CIELAB": {"L*": 89, "a*": -1, "b*": 3, "C*": 3}, "sunlight_absorbed_by_an_opaque_piece_percent": 26, "daylight_through_a_10_nm_film_percent": 23, "width_of_hyperbolic_range_eV": 0.0, "absorption_of_a_small_sphere_in_water_um2_per_um3": {"400 to 700 nm": 15, "700 to 1350 nm": 3.5}, "mean_interband_ε2_from_800_to_2500_nm": 49}, "ground_state": {"method": "r²SCAN", "program": "dft", "energy_above_hull_meV_per_atom": 31, "magnetic_order": "none"}, "notes_on_the_results": {"notes": ["The free electrons' plasma energy is 5.37 eV (4.9 across c and 6.2 along c). The plasmon is given for light polarised along c, where the crystal conducts best. With the transitions between bands, the lowest plasmon lies at 8.49 eV, where that polarisation's ε₁ rises through zero and ε₂, with the free electrons' part, is 1.9.", "For light polarised along c, the ε₂ of the transitions between bands is already over 1 at 0.3 eV, the lowest energy that is looked at, so no onset is given. A clear window, in which it stays under 1 just above the plasmon, is looked for only where the plasmon lies under 5 eV.", "At 633 nm, depending on the polarisation, it reflects 70% across c and 80% along c, a contrast of 10 points.", "The absorption of a small sphere of it in water has no strong, clear peak between 0.5 and 5 eV, but rises to 107 μm² per μm³ by 5 eV. The sphere's plasmon needs ε₁ near −3.5 and a small ε₂."]}, "run_times": {"this_property": ["r²SCAN single point with independent-particle optics (13 atoms, 256 k-points, 128-point k-mesh for the optics, 183 bands, k·p interpolation between the k-points): 1.8 min on 4 vCPUs (AMD EPYC)."]}}